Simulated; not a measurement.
{"formula": "Ac", "space_group": "Fm-3m", "property": "Bader charges", "method": {"name": "r²SCAN, with Bader's analysis of the density", "program": "our DFT code", "known_error": "In our tests on over 100 crystals, our DFT code's and VASP's mean charges of an element differed by 0.01 e in the median, and by about 0.3 e at most, in perchlorates, where our DFT code's match a calculation with all the electrons."}, "notes": ["A Bader charge is not an oxidation state: in a salt it's usually smaller, and in an alloy it also counts how the atoms share the space.", "Our own script averages the atoms' charges, and gives any maximum of the density on a bond between two like atoms of a non-metal or metalloid to those atoms.", "Electrons between the atoms, as in an electride, count as an atom's unless the density has a maximum there.", "The values leave out spin–orbit coupling.", "The remaining notes are on the crystal's structure and ground state.", "A real form can lie above another if it is made at high pressure or temperature. DFT can also misrank two forms, as r²SCAN puts rutile above anatase, and hcp Co above bcc."], "caution": "The crystal's structure or ground state is in some doubt; see the notes after the results.", "structure": {"cell": {"a": 5.698}, "sites": [["Ac", "4a", 0, 0, 0]], "relaxed_in": "r²SCAN", "starting_structure": "a calculated one from the Materials Project"}, "values": {"mean_charges_e": {"Ac": 0.0}, "mean_basin_volumes_Å3": {"Ac": 46.2}}, "ground_state": {"method": "r²SCAN", "program": "our DFT code", "energy_above_hull_meV_per_atom": 18, "magnetic_order": "none"}, "notes_on_the_results": {"notes": ["The remaining notes are on the crystal's structure and ground state.", "The crystal lies 18 meV per atom above another structure of this formula, one from the Materials Project in space group P6_3/mmc."]}, "run_times": {"this_property": ["Our DFT code, r²SCAN single point with Bader charges (1 atom, 17×17×17 k-mesh): 4 s on 4 vCPUs (AMD EPYC)."]}}